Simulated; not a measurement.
{"material": "amorphous SiO₂/largely crystalline HfO₂ with an oxide layer of 50% Al and 50% Ca, at 3.6×10¹⁴ cations/cm²", "family": "thinner and thicker dipole layers between amorphous silica and largely crystalline hafnia", "design": {"dopant": "Al", "codopant": "Ca", "share": 50, "cations": 4}, "added_cations_1e14_per_cm2": {"Al": 1.81, "Ca": 1.81}, "method": "Learned potentials made this structure. NEP89 quenched the two films, and PET-MAD relaxed them, and then, with every mass set to 25 u, melted the middle of the stack at 5000 K, held it at 3200 K for 4.5 ps, cooled it to 1400 K in 9 ps and then to 100 K, and relaxed it. r²SCAN at 500 eV (PAW, Γ point, dipole correction) then relaxed it for up to 12 steps, towards 0.12 eV/Å. Atoms tagged 0 stayed where the potentials put them, and those tagged 2 moved as one body. The undoped stacks' and crystalline oxides' values were calculated beforehand in the DFT code, with the same PAW files. A threshold shift is the vacuum step of a blank, which is the same stack with a layer of HfO₂, less this stack's. The blank's layer has as many cations as this one. What HSE06 adds to the blank is taken from a blank with eight. No cell was tested for whether bonds still join the silica to the hafnia.", "check_against_measurements": "At this dose the method failed its check. With La, Al and Y, mean shifts from the blank were 0.165 V off, where predicting no shift gives 0.166, though the three came out in the measured order. From the stack with no layer, which wasn't the check's zero, they were 0.05 V off. The measured values were interpolated or scaled from other doses, and the other elements and quantities are unchecked at this one. Measured with Al alone, in other stacks: +40 mV for each 10¹⁴/cm² (Suarez-Segovia et al., IEEE Electron Device Letters), and +0.12 V for 0.56 nm of its oxide (Zheng et al., IEEE Transactions on Electron Devices, 2022). No measured shift was compared for Ca.", "limits": "There is no silicon channel, gate metal or fixed charge, and the layer was put at the interface by hand. The potentials have no explicit long-range electrostatics. PET-MAD's energies favour large dipoles more than r²SCAN's do, so it probably exaggerates differences between layers. The slab's free faces can set its gap. The melt's height is fixed by an assumed volume for each oxide, which the added thickness mostly repeats.", "note": "This is one small glass. Its step scatters from glass to glass by 0.6 to 1.2 V, depending on the layer, so only the mean of many is a prediction. A state's shares are as the DFT code divides it among the atoms, and another division would give other shares.", "zero_of_the_shifts": "The blank only adds HfO₂ to HfO₂, which should shift nothing, yet its vacuum step lies 0.21 ± 0.05 V from that of the stack with no layer, for an unknown cause. So the zero of these shifts is unsure by about that much, and those from the blank were mostly more negative than the measured ones.", "threshold_shift_of_all_cells_V": {"mean": -0.305, "standard_error": 0.076, "cells": 128, "mean_from_the_stack_with_no_layer": -0.091}, "r2SCAN": {"vacuum_step_hafnia_less_silica_eV": -0.951, "slab_gap_eV": 3.836, "highest_filled_state_shares": {"Si": 0.03, "O": 0.95, "Hf": 0.0, "Al": 0.01, "Ca": 0.02}, "lowest_empty_state_shares": {"Si": 0.0, "O": 0.39, "Hf": 0.61, "Al": 0.0, "Ca": 0.0}, "threshold_shift_V": -0.635, "largest_force_left_eV_per_angstrom": 0.068, "dopants": {"Al": {"effective_coordination_number": 4.34, "oxygen_bond_angstrom": 1.814, "share_of_its_oxygens_on_Si": 0.44, "share_of_its_oxygens_on_Hf": 0.67}, "Ca": {"effective_coordination_number": 4.05, "oxygen_bond_angstrom": 2.327, "share_of_its_oxygens_on_Si": 0.36, "share_of_its_oxygens_on_Hf": 0.82}}, "Si_O_Si_bridges": 42, "oxygens_on_one_Si": 12, "O_O_bonds": 0}, "structure_from_the_learned_potentials": {"cell_angstrom": [10.5, 10.5, 28.0], "elements": "Si Si Si Si O Si O O O O O O O O Si O Si O O O O Si Si O Si O Si Si O Si O Si O O Si O O Si Si O Si O O O Si O Si O O O O O O O O Si O O O Si O O O O O O Si O O O Si O O O O Hf Hf Hf O O Hf O Hf O Hf O O Hf O O Hf Hf O O Hf Hf O O Hf Hf O O O O Hf O O Hf O Hf O O Hf O O O O O O O Hf O O O O Hf Hf O O O O O Hf Hf O O O O O O O O Hf Hf O O O Al Al O Ca O Ca", "tags": "101101010100101010011001100100000010100100011100110111110010110101011110122222222111122111122121111111221112212121212212111211212211122212122222111111111", "positions_angstrom": [[7.78, 6.552, 13.342], [0.029, 0.477, 6.465], [5.765, 0.938, 10.384], [1.685, 2.772, 9.779], [0.359, 4.674, 5.826], [9.436, 1.901, 10.798], [9.82, 3.483, 7.848], [0.047, 8.081, 12.64], [0.684, 6.24, 8.036], [8.866, 7.115, 14.426], [0.181, 1.954, 5.814], [3.672, 9.9, 8.117], [0.31, 6.577, 10.605], [10.15, 7.222, 5.837], [4.612, 3.718, 9.758], [7.643, 7.976, 5.915], [0.043, 5.627, 9.357], [6.54, 6.491, 7.713], [8.519, 3.264, 5.545], [6.131, 0.111, 8.975], [3.665, 6.062, 12.359], [5.299, 6.483, 8.725], [2.772, 0.63, 7.516], [6.713, 0.509, 11.586], [10.43, 7.559, 14.186], [7.267, 3.893, 7.767], [9.726, 9.904, 8.986], [5.554, 6.284, 15.539], [4.418, 3.445, 8.216], [9.18, 8.419, 6.342], [9.658, 9.838, 5.666], [4.358, 3.107, 6.646], [4.987, 6.878, 5.634], [2.139, 1.494, 8.744], [8.498, 3.562, 13.328], [1.559, 10.446, 6.674], [7.471, 7.868, 12.444], [0.732, 6.16, 6.406], [6.57, 6.749, 6.125], [5.175, 8.019, 9.354], [3.713, 6.039, 6.297], [9.44, 8.628, 7.961], [3.912, 6.239, 7.901], [5.578, 2.561, 10.379], [4.806, 9.606, 9.217], [4.691, 8.623, 12.567], [8.556, 4.02, 8.722], [9.779, 0.637, 7.91], [4.38, 0.016, 10.54], [8.246, 5.117, 12.706], [2.232, 6.563, 5.904], [0.588, 2.021, 10.704], [5.266, 5.233, 9.835], [2.339, 8.182, 11.43], [8.557, 3.013, 9.964], [0.756, 8.047, 11.163], [7.074, 5.351, 5.474], [8.817, 5.601, 9.045], [9.102, 2.41, 12.304], [9.993, 3.36, 6.237], [0.934, 4.236, 9.577], [7.625, 2.761, 18.782], [3.708, 4.437, 5.949], [0.296, 9.138, 10.01], [3.584, 1.677, 6.557], [3.132, 3.35, 10.471], [7.146, 3.866, 6.143], [4.076, 5.652, 15.287], [5.466, 7.726, 16.333], [9.068, 0.398, 10.215], [3.387, 7.613, 12.606], [5.812, 2.971, 5.912], [5.719, 10.474, 16.925], [0.684, 6.651, 22.473], [7.687, 6.651, 22.466], [4.186, 0.032, 20.995], [5.936, 2.697, 22.096], [7.686, 0.034, 20.997], [5.936, 4.167, 20.703], [9.438, 6.696, 20.51], [9.435, 2.696, 22.102], [2.568, 7.938, 16.746], [4.151, 9.317, 17.247], [7.701, 7.821, 18.016], [6.365, 9.504, 12.796], [5.937, 6.695, 20.51], [9.437, 4.168, 20.712], [0.408, 4.229, 15.924], [2.814, 7.867, 14.102], [4.17, 0.253, 18.892], [0.72, 9.552, 16.91], [7.687, 5.282, 20.993], [7.682, 3.844, 22.523], [0.368, 8.104, 18.183], [0.686, 5.284, 20.998], [7.87, 4.013, 17.271], [4.337, 8.038, 18.706], [9.386, 5.476, 16.843], [2.546, 1.526, 18.367], [2.446, 6.604, 18.403], [6.413, 6.3, 14.208], [7.08, 3.027, 13.829], [2.433, 1.448, 20.513], [2.435, 9.42, 20.712], [9.282, 1.387, 18.382], [0.694, 0.536, 18.801], [2.104, 5.44, 16.74], [0.684, 0.034, 20.999], [5.938, 1.444, 20.513], [5.978, 6.765, 18.387], [2.432, 6.699, 20.515], [4.26, 2.618, 17.831], [4.186, 5.283, 20.994], [7.651, 0.232, 18.837], [4.188, 6.649, 22.468], [4.552, 2.696, 14.851], [9.435, 9.419, 20.707], [4.187, 3.842, 22.521], [2.518, 0.071, 16.915], [5.937, 9.417, 20.706], [5.994, 1.472, 18.279], [0.704, 5.62, 18.955], [6.239, 5.366, 16.724], [0.685, 1.402, 22.473], [1.774, 2.886, 17.128], [9.418, 6.722, 18.402], [2.436, 2.696, 22.099], [9.507, 0.076, 16.858], [7.684, 9.093, 22.523], [0.683, 9.094, 22.524], [7.656, 5.415, 18.882], [9.642, 2.974, 17.166], [3.466, 3.714, 16.195], [2.435, 7.947, 22.1], [4.187, 9.091, 22.522], [0.686, 3.844, 22.526], [0.798, 6.273, 14.724], [7.686, 1.402, 22.472], [4.148, 5.529, 18.79], [4.185, 1.4, 22.467], [2.436, 4.169, 20.709], [9.435, 1.448, 20.516], [5.936, 7.945, 22.096], [9.435, 7.946, 22.096], [9.562, 3.759, 14.538], [0.176, 8.801, 15.188], [6.521, 0.171, 14.403], [2.456, 6.71, 15.36], [6.186, 1.938, 14.852], [6.779, 2.389, 16.494], [7.598, 9.442, 16.378], [2.045, 3.779, 14.745], [3.482, 4.061, 13.012]]}, "structure_after_r2SCAN": {"cell_angstrom": [10.5, 10.5, 28.0], "elements": "Si Si Si Si O Si O O O O O O O O Si O Si O O O O Si Si O Si O Si Si O Si O Si O O Si O O Si Si O Si O O O Si O Si O O O O O O O O Si O O O Si O O O O O O Si O O O Si O O O O Hf Hf Hf O O Hf O Hf O Hf O O Hf O O Hf Hf O O Hf Hf O O Hf Hf O O O O Hf O O Hf O Hf O O Hf O O O O O O O Hf O O O O Hf Hf O O O O O Hf Hf O O O O O O O O Hf Hf O O O Al Al O Ca O Ca", "tags": "101101010100101010011001100100000010100100011100110111110010110101011110122222222111122111122121111111221112212121212212111211212211122212122222111111111", "positions_angstrom": [[7.608, 6.329, 13.242], [0.029, 0.477, 6.465], [5.784, 0.916, 10.38], [1.673, 2.758, 9.773], [0.359, 4.674, 5.826], [9.402, 1.856, 10.765], [9.82, 3.483, 7.848], [-0.096, 8.007, 12.596], [0.684, 6.24, 8.036], [8.702, 6.886, 14.317], [0.181, 1.954, 5.814], [3.672, 9.9, 8.117], [0.289, 6.531, 10.605], [10.15, 7.222, 5.837], [4.612, 3.706, 9.764], [7.643, 7.976, 5.915], [0.045, 5.607, 9.346], [6.54, 6.491, 7.713], [8.519, 3.264, 5.545], [6.115, 0.122, 8.944], [3.533, 5.92, 12.241], [5.299, 6.483, 8.725], [2.772, 0.63, 7.516], [6.729, 0.426, 11.557], [10.26, 7.344, 14.085], [7.267, 3.893, 7.767], [9.726, 9.904, 8.986], [5.354, 5.964, 15.412], [4.418, 3.445, 8.216], [9.18, 8.419, 6.342], [9.658, 9.838, 5.666], [4.358, 3.107, 6.646], [4.987, 6.878, 5.634], [2.139, 1.494, 8.744], [8.32, 3.362, 13.273], [1.559, 10.446, 6.674], [7.322, 7.64, 12.333], [0.732, 6.16, 6.406], [6.57, 6.749, 6.125], [5.184, 8.022, 9.344], [3.713, 6.039, 6.297], [9.44, 8.628, 7.961], [3.912, 6.239, 7.901], [5.572, 2.534, 10.378], [4.809, 9.603, 9.205], [4.606, 8.46, 12.503], [8.556, 4.02, 8.722], [9.779, 0.637, 7.91], [4.406, -0.027, 10.56], [8.083, 4.894, 12.617], [2.232, 6.563, 5.904], [0.55, 2.006, 10.667], [5.276, 5.221, 9.819], [2.258, 8.135, 11.45], [8.544, 2.99, 9.945], [0.686, 8.008, 11.161], [7.074, 5.351, 5.474], [8.817, 5.601, 9.045], [9.03, 2.265, 12.274], [9.993, 3.36, 6.237], [0.944, 4.221, 9.553], [7.405, 2.418, 18.666], [3.708, 4.437, 5.949], [0.265, 9.117, 10.016], [3.584, 1.677, 6.557], [3.126, 3.313, 10.464], [7.146, 3.866, 6.143], [3.872, 5.339, 15.126], [5.236, 7.374, 16.244], [9.028, 0.364, 10.178], [3.3, 7.464, 12.563], [5.812, 2.971, 5.912], [5.499, 10.129, 16.802], [0.458, 6.282, 22.356], [7.461, 6.281, 22.349], [3.96, -0.338, 20.878], [5.71, 2.327, 21.979], [7.46, -0.336, 20.88], [5.71, 3.798, 20.586], [9.212, 6.326, 20.393], [9.209, 2.327, 21.985], [2.33, 7.633, 16.674], [3.934, 8.981, 17.144], [7.476, 7.462, 17.903], [6.281, 9.334, 12.659], [5.711, 6.325, 20.393], [9.211, 3.798, 20.595], [0.225, 3.891, 15.898], [2.77, 7.66, 14.081], [3.956, -0.099, 18.78], [0.52, 9.241, 16.875], [7.461, 4.912, 20.876], [7.456, 3.475, 22.406], [0.16, 7.758, 18.12], [0.46, 4.914, 20.881], [7.678, 3.672, 17.152], [4.125, 7.69, 18.604], [9.187, 5.158, 16.74], [2.346, 1.193, 18.265], [2.21, 6.268, 18.294], [6.242, 6.046, 14.1], [6.898, 2.784, 13.714], [2.207, 1.078, 20.396], [2.209, 9.05, 20.595], [9.056, 1.042, 18.282], [0.485, 0.188, 18.688], [1.899, 5.156, 16.599], [0.458, -0.335, 20.882], [5.712, 1.075, 20.396], [5.751, 6.407, 18.269], [2.206, 6.329, 20.398], [4.062, 2.259, 17.713], [3.96, 4.913, 20.877], [7.425, -0.125, 18.717], [3.962, 6.279, 22.352], [4.388, 2.456, 14.762], [9.209, 9.049, 20.59], [3.961, 3.472, 22.404], [2.312, -0.238, 16.81], [5.711, 9.047, 20.589], [5.782, 1.124, 18.159], [0.487, 5.246, 18.83], [6.019, 5.006, 16.578], [0.459, 1.032, 22.356], [1.586, 2.606, 17.085], [9.194, 6.386, 18.301], [2.21, 2.326, 21.982], [9.29, -0.259, 16.777], [7.458, 8.723, 22.406], [0.457, 8.724, 22.407], [7.434, 5.061, 18.761], [9.456, 2.64, 17.097], [3.277, 3.421, 16.122], [2.209, 7.577, 21.983], [3.961, 8.722, 22.406], [0.46, 3.475, 22.409], [0.663, 6.053, 14.522], [7.46, 1.032, 22.355], [3.914, 5.159, 18.637], [3.959, 1.03, 22.351], [2.21, 3.799, 20.593], [9.209, 1.078, 20.399], [5.71, 7.575, 21.979], [9.209, 7.576, 21.979], [9.32, 3.534, 14.532], [-0.005, 8.527, 15.147], [6.369, -0.08, 14.297], [2.271, 6.456, 15.246], [6.008, 1.68, 14.731], [6.603, 2.042, 16.38], [7.395, 9.121, 16.289], [1.844, 3.452, 14.683], [3.316, 3.928, 12.996]]}, "run_times": ["melt and quench of 2 cells with the learned potential PET-MAD, 64 runs (153 atoms): 3,004 to 7,152 s each on 4 vCPUs (AMD EPYC).", "r²SCAN relaxation, 128 runs (153 atoms): 80 to 699 s each on 16 vCPUs (AMD EPYC, Intel Xeon).", "HSE06 single point, 4 runs (153 atoms): 375 to 753 s each on 16 vCPUs (AMD EPYC, Intel Xeon)."]}